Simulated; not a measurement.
{"formula": "ScFe6Ge4", "space_group": "R-3m", "property": "relaxed structure and formation energy", "method": {"name": "r²SCAN", "program": "dft", "known_error": "On magnetic metals in our tests, it missed measured formation enthalpies by 0.08 eV per atom and volumes by 2% on average."}, "notes": ["A learned potential took the relaxation's first steps, and DFT finished it. No distortion of lower symmetry was looked for, except any that an order of spins or orbitals brings, so the crystal may be unstable against one.", "The hull is built from a list of measured and predicted phases of these elements, in the same method. Most of those were relaxed by a learned potential and then loosely by DFT, which in a few left the potential's cell as it was.", "In our tests the cohesive energies of 22 transition metals missed by 0.4 eV per atom on average, and a compound carries its elements' errors in proportion.", "The states at the Fermi level are averaged over about 0.1 eV.", "A label such as Ge1 counts that element's sites, in the structure's order.", "The formation energy is relative to hcp Sc (ferromagnetic in r²SCAN, unlike the real metal; the moments lower it by about 40 meV per atom), ferromagnetic bcc Fe and diamond Ge.", "Our list of phases has no other structure of this formula, so none was compared.", "r²SCAN puts the magnetic metals Cr, Fe and Co too low in energy beside many of their compounds, so one that has been made can seem unstable, most of all where that element is among its competing phases. In our tests, the formation energies of CoSb, Co₂P, Zr₂Co, HfCo₂, FeGe, FeSi and Cr₃Si lay about 0.1 to 0.2 eV per atom above measured ones, but those of Pt's alloys with Cr or Fe (CrPt₃, FePt, FePt₃ and Fe₃Pt) lay about as far below.", "r²SCAN can give a metal moments that are too large, or that the real one lacks, and can choose the wrong order."], "structure": {"cell": {"a": 5.095, "c": 19.978}, "sites": [["Sc", "3a", 0, 0, 0], ["Fe", "18h", 0.1623, 0.8377, 0.4368], ["Ge", "6c", 0, 0, 0.1306], ["Ge", "6c", 0, 0, 0.333]], "relaxed_in": "r²SCAN", "before_relaxation": {"source": "a calculated one from the Materials Cloud three-dimensional crystals database, as copied in the data set Massive Atomic Diversity", "space_group": "R-3m", "cell": {"a": 4.956, "c": 19.58}, "sites": [["Sc", "3a", 0, 0, 0], ["Fe", "18h", 0.1627, 0.8373, 0.4357], ["Ge", "6c", 0, 0, 0.1323], ["Ge", "6c", 0, 0, 0.332]]}}, "values": {"formation_energy_eV_per_atom": -0.232, "energy_above_hull_meV_per_atom": 0, "cohesive_energy_eV_per_atom": 4.55, "band_gap_eV": 0.0, "states_at_fermi_level_per_eV_per_atom": 0.26, "unenhanced_sommerfeld_coefficient_mJ_per_K2_per_mol_of_atoms": 0.62, "density_g_per_cm3": 7.44, "volume_Å3_per_atom": 13.61, "magnetic_order": "antiferromagnetic", "kind_of_order_is_decided_in_this_method": true, "net_moment_μB_per_formula_unit": 0.0, "dimensions_of_bonding": 3, "is_polar": false, "nearest_neighbours_Å": {"Fe–Fe": 2.48, "Fe–Ge": 2.49, "Sc–Ge": 2.61}, "neighbours": {"Sc": "8 Ge (2 at 2.61 and 6 at 2.94 Å, the nearest two 180° apart) and 12 Fe at 3.28 Å", "Fe": "6 Fe (2 at 2.48, 2 at 2.61 and 2 at 2.90 Å), 5 Ge at 2.49 to 2.60 Å and 2 Sc at 3.28 Å", "Ge1": "9 Fe (3 at 2.49 and 6 at 2.60 Å) and 1 Sc at 2.61 Å", "Ge2": "6 Fe (3 at 2.52 and 3 at 2.55 Å), 3 Sc at 2.94 Å and 3 Ge at 2.94 Å"}, "lowest_mixture_of_other_formulas": [{"formula": "Fe3Ge", "space_group": "Pm-3m", "share_of_atoms": 0.485, "formation_energy_eV_per_atom": -0.075, "structure_is_from": "the Materials Project"}, {"formula": "ScFe6Ge6", "space_group": "P6/mmm", "share_of_atoms": 0.394, "formation_energy_eV_per_atom": -0.21, "structure_is_from": "the Materials Project"}, {"formula": "ScGe", "space_group": "Cmcm", "share_of_atoms": 0.121, "formation_energy_eV_per_atom": -0.895, "structure_is_from": "the Materials Project"}], "energy_above_that_mixture_meV_per_atom": -5}, "notes_on_the_results": {"notes": ["The relaxed crystal is itself among the listed phases, one from OQMD."]}, "run_times": {"relaxation_and_ground_state": ["r²SCAN single point, 6 runs (11 atoms): from 11 s (320 k-points, light settings) to 2.4 min (392 k-points, spin-polarised, light settings) on 4 vCPUs, summing to 5.8 min.", "r²SCAN single point, 14 runs (spin-polarised): from 26 s (22 atoms, 169 k-points, light settings) to 92 s (11 atoms, 320 k-points, light settings) on 16 vCPUs, summing to 13 min.", "r²SCAN relaxation, 3 runs (spin-polarised): from 48 s (11 atoms, 320 k-points, 5 steps) to 13 min (11 atoms, 320 k-points, 15 steps) on 16 vCPUs, summing to 17 min.", "r²SCAN single point with band energies (22 atoms, 392 k-points, bands at 88 k-points, spin-polarised): 1.7 min on 16 vCPUs (AMD EPYC).", "Together these used 8.7 vCPU-hours."]}}